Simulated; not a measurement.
{"formula": "GeSi2As3", "space_group": "C2/m", "property": "Seebeck coefficient against doping and temperature", "of": {"carriers": "holes"}, "method": {"name": "Boltzmann equation at a constant relaxation time, on HSE06's bands with spin–orbit coupling, as our own script fitted them to its levels and r²SCAN's", "program": "The DFT code and BoltzTraP2 26.3.1", "known_error": "In our tests on 16 doped crystals with gaps under 1 eV in r²SCAN, it missed 66 measured coefficients by 20 μV/K in the median, and nine in ten by under 70. Our checks add no k-points between the lines that a note describes, so a value can occasionally be off by several times what they show, above all where many bands cross near an edge, as in a supercell."}, "notes": ["Each mass is that of one parabolic band with as many holes and the same conductivity or Seebeck coefficient.", "While one sign of carrier conducts, the coefficient depends on how the relaxation time changes with energy, and not on its length. The second set of values has scattering in proportion to the density of states, which in doped crystals missed measurements by more, nearly always falling short, and sometimes had the wrong sign.", "The highest power factor is sought among the dopings of 10¹⁷ to 10²¹ per cm³ that give the coefficient the carriers' own sign, and leave the Fermi level within 0.5 eV of the gap.", "Doping only moves the Fermi level in the static crystal's bands, which is crude at 10²¹ per cm³. Phonon drag and polarons are left out, and whether the crystal can be so doped or so heated isn't calculated."], "caution": "Some of these results are doubtful; see the notes after them.", "values": {"net_doping_per_cm3": [1e+18, 1e+19, 1e+20, 1e+21], "seebeck_coefficient_microvolt_per_K": {"300 K": [530, 332, 138, 14], "600 K": [588, 390, 192, 32], "900 K": [614, 422, 224, 52]}, "seebeck_coefficient_with_scattering_by_density_of_states_microvolt_per_K": {"300 K": [519, 322, 142, 0], "600 K": [594, 396, 201, 4], "900 K": [618, 426, 227, 14]}, "seebeck_coefficient_by_axis_microvolt_per_K": {"best conducting": {"300 K": [524, 326, 136, 12], "600 K": [585, 387, 189, 28], "900 K": [615, 418, 220, 45]}, "second": {"300 K": [550, 350, 146, 18], "600 K": [598, 399, 199, 38], "900 K": [622, 431, 232, 60]}, "third": {"300 K": [508, 310, 117, 20], "600 K": [570, 372, 178, 50], "900 K": [474, 413, 220, 111]}}, "conductivity_over_relaxation_time_1e18_per_ohm_m_s": {"300 K": [0.053, 0.52, 5.0, 39], "600 K": [0.049, 0.48, 4.7, 39], "900 K": [0.047, 0.46, 4.6, 39]}, "conductivity_over_relaxation_time_by_axis_1e18_per_ohm_m_s": {"best conducting": {"300 K": [0.11, 1.1, 10, 72], "600 K": [0.098, 0.98, 9.5, 71], "900 K": [0.093, 0.92, 9.0, 70]}, "second": {"300 K": [0.043, 0.44, 4.6, 45], "600 K": [0.044, 0.44, 4.4, 44], "900 K": [0.045, 0.44, 4.4, 43]}, "third": {"300 K": [0.0038, 0.038, 0.32, 2.1], "600 K": [0.003, 0.029, 0.27, 2.2], "900 K": [0.0029, 0.027, 0.25, 2.4]}}, "undoped_seebeck_coefficient_microvolt_per_K": {"600 K": -195, "900 K": -124}, "undoped_seebeck_coefficient_with_scattering_by_density_of_states_microvolt_per_K": {"600 K": -352, "900 K": -85}, "undoped_seebeck_coefficient_by_axis_microvolt_per_K": {"best conducting": {"600 K": 11, "900 K": 139}, "second": {"600 K": -303, "900 K": -209}, "third": {"600 K": -397, "900 K": -446}}, "undoped_conductivity_over_relaxation_time_1e18_per_ohm_m_s": {"600 K": 6.2e-05, "900 K": 0.0056}, "undoped_conductivity_over_relaxation_time_by_axis_1e18_per_ohm_m_s": {"best conducting": {"600 K": 7.8e-05, "900 K": 0.0069}, "second": {"600 K": 6.4e-05, "900 K": 0.006}, "third": {"600 K": 4.5e-05, "900 K": 0.004}}, "undoped_carriers_of_each_sign_per_cm3": {"600 K": 530000000000000.0, "900 K": 5.2e+16}, "fermi_level_below_the_valence_band_top_eV": {"300 K": [-0.1, -0.04, 0.04, 0.4], "600 K": [-0.25, -0.13, 0.01, 0.4], "900 K": [-0.41, -0.23, -0.03, 0.38]}, "conductivity_mass_in_electron_masses": {"300 K": [0.54, 0.54, 0.56, 0.71], "600 K": [0.58, 0.58, 0.6, 0.72], "900 K": [0.61, 0.61, 0.62, 0.73]}, "seebeck_mass_in_electron_masses": {"300 K": [1.3, 1.3, 1.2, 0.46], "600 K": [1.0, 1.0, 0.97, 0.54], "900 K": [0.89, 0.89, 0.85, 0.58]}, "highest_power_factor_over_relaxation_time_1e10_W_per_m_K2_s": {"300 K": 10, "600 K": 18, "900 K": 24}, "doping_at_that_power_factor_per_cm3": {"300 K": 7e+19, "600 K": 1e+20, "900 K": 2e+20}, "seebeck_coefficient_at_that_power_factor_microvolt_per_K": {"300 K": 173, "600 K": 176, "900 K": 174}, "gap_of_these_bands_eV": 1.24}, "structure": {"cell": {"a": 16.132, "b": 3.707, "c": 9.63, "beta": 105.05}, "sites": [["Ge", "4i", 0.0682, 0, 0.0923], ["Si", "4i", 0.262, 0, 0.7066], ["Si", "4i", 0.3683, 0, 0.582], ["As", "4i", 0.0388, 0, 0.3325], ["As", "4i", 0.3344, 0, 0.3269], ["As", "4i", 0.3426, 0, 0.9507]], "relaxed_in": "r²SCAN+rVV10", "starting_structure": "a calculated one from the Open Quantum Materials Database"}, "ground_state": {"method": "r²SCAN+rVV10", "program": "dft", "energy_above_hull_meV_per_atom": 0, "magnetic_order": "none"}, "notes_on_the_results": {"notes": ["The bands are r²SCAN's, corrected by a fit to HSE06's own levels at 36 k-points. Near the edges the fit misses a point that is left out of it by about 4 meV, on average.", "The bands have a gap of 1.24 eV, against a gap of 0.93 eV in r²SCAN with spin–orbit coupling.", "Within 0.3 eV of their top, the valence bands have maxima at the zone-boundary point k = (1, 0, −0.5) (one valley). Here k is in the reciprocal axes of the conventional cell. Valleys with a barrier of under 15 meV between them count as one. Where two bands cross, the interpolation can make the crossing look like a valley.", "The sums count the calculated bands' states within 1.2 eV of the band edges, with BoltzTraP2's limit on the Fermi function's argument (fd._FD_XMAX) set to 60. For the second set, our script finds the mean squared velocity at each energy in bins of 0.005 meV, on up to eight randomly shifted k-meshes.", "BoltzTraP2 interpolated the bands from 1,170 k-points that symmetry leaves distinct, and misses further points near the edges by about 1 meV. The crystal's lattice planes lie up to 9.3 Å apart, so each k-point near a band edge was put on a line of 12 across the zone, at right angles to those planes. As a check, the sums were repeated with lines of half as many, and with a Fourier series that is smoother from one line to the next, each time with other random shifts. That changes the given tables of Seebeck coefficients and conductivities by 2% or less, with a coefficient's size taken as at least 86 μV/K and at most 500.", "The undoped values hang on the gap, and the coefficient above all on the assumption that electrons and holes have the same relaxation time. At 600 and 900 K they hold only for a perfect crystal, since a real one's defects can outnumber so few carriers. At 300 K so few carriers cross the gap that they aren't given.", "The values without an axis are for grains of all orientations side by side. In so low a symmetry the axes are the conductivity's principal ones, which are found anew at each doping and temperature. It can conduct under 5% as well along the third as it does at best, so the coefficient there is of little use, and a few carriers of the other sign can set it.", "The remaining notes are on the crystal's structure and ground state.", "At its size, the gap in r²SCAN+rVV10 is typically 20 to 40% too narrow, by our tests, and can be under half the real one."]}, "run_times": {"this_property": ["r²SCAN single point, 2 runs (12 atoms): 7 s (36 k-points) and 13 s (144 k-points) on 4 vCPUs (AMD EPYC).", "r²SCAN single point with band energies (12 atoms, 36 k-points, bands at 90 k-points): 5 s on 16 vCPUs (AMD EPYC).", "r²SCAN single point with band energies, 2 runs (12 atoms, 36 k-points): 13 s (bands at 32 k-points) and 16 s (bands at 45 k-points) on 4 vCPUs (AMD EPYC).", "r²SCAN+SOC single point with band energies, 9 runs (12 atoms, 36 k-points): from 6 s (bands at 10 k-points) to 44 s (bands at 105 k-points) on 16 vCPUs, summing to 3.6 min.", "Gaussian-process model of a hybrid's correction to the bands, 3 runs: 1 s each on 4 vCPUs (AMD EPYC), summing to 3 s.", "HSE06+SOC single point with band energies, 2 runs (12 atoms, 15 k-points, light settings): 43 s (bands at 12 k-points) and 63 s (bands at 18 k-points) on 16 vCPUs (AMD EPYC).", "r²SCAN+SOC single point with band energies, 7 runs (12 atoms, 36 k-points): from 67 s to 1.8 min (both of those: bands at 99 k-points) on 16 vCPUs (Intel Xeon), summing to 11 min.", "BoltzTraP2, band interpolation and Boltzmann transport, 3 runs (12 atoms, 9 bands): from 15 s (1,170 irreducible k-points) to 18 s (987 irreducible k-points) on 4 vCPUs (Intel Xeon), summing to 50 s.", "BoltzTraP2, band interpolation and search for valleys (12 atoms, 9 bands, 482 irreducible k-points): 4 s on 4 vCPUs (Intel Xeon).", "Together these used 4.4 vCPU-hours."]}}